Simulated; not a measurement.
{"formula": "Sr2Ni4ZnSb3", "space_group": "P-4m2", "property": "electric field gradients and quadrupole couplings", "method": {"name": "r²SCAN", "program": "our DFT code", "known_error": "In our tests on 74 crystals, 83 quadrupole couplings of various elements lay typically 10% from the measured ones, and within 25% four times in five, though small ones can be far off."}, "notes": ["The gradients are for atoms at rest. Vzz is the tensor's principal value of largest size. A coupling is the size of eQVzz/h, for the isotope's tabulated quadrupole moment Q (Stone, IAEA, INDC(NDS)-0833, 2021). A site's number counts its element's sites in the structure's order.", "Spin–orbit coupling is left out, which can move the gradients at and beside Sb. In our tests it moved some heavy elements' by next to nothing, and Bi's in Bi₂Se₃ by over half."], "caution": "Some of these results are doubtful; see the notes after them.", "structure": {"cell": {"a": 4.419, "c": 10.083}, "sites": [["Sr", "2g", 0, 0.5, 0.2474], ["Ni", "1a", 0, 0, 0], ["Ni", "1b", 0.5, 0.5, 0], ["Ni", "2g", 0, 0.5, 0.6177], ["Zn", "1c", 0.5, 0.5, 0.5], ["Sb", "1d", 0, 0, 0.5], ["Sb", "2g", 0, 0.5, 0.8715]], "relaxed_in": "r²SCAN", "starting_structure": "a calculated one from the Alexandria database"}, "values": {"sites": {"Sr": {"Vzz_1e21_V_per_m2": 0.53, "asymmetry": 0.69, "isotope": "87Sr", "quadrupole_coupling_size_MHz": 3.88, "highest_NQR_line_MHz": 0.62}, "Ni1": {"Vzz_1e21_V_per_m2": 0.52, "asymmetry": 0.0, "isotope": "61Ni", "quadrupole_coupling_size_MHz": 2.03, "highest_NQR_line_MHz": 1.02}, "Ni2": {"Vzz_1e21_V_per_m2": 0.39, "asymmetry": 0.0, "isotope": "61Ni", "quadrupole_coupling_size_MHz": 1.52, "highest_NQR_line_MHz": 0.761}, "Ni3": {"Vzz_1e21_V_per_m2": 3.55, "asymmetry": 0.16, "isotope": "61Ni", "quadrupole_coupling_size_MHz": 13.9, "highest_NQR_line_MHz": 6.98}, "Zn": {"Vzz_1e21_V_per_m2": 2.99, "asymmetry": 0.0, "isotope": "67Zn", "quadrupole_coupling_size_MHz": 8.81, "highest_NQR_line_MHz": 2.64}, "Sb1": {"Vzz_1e21_V_per_m2": -9.82, "asymmetry": 0.0, "Vzz_axis": "along c", "isotope": "121Sb", "quadrupole_coupling_size_MHz": 129, "highest_NQR_line_MHz": 38.7}, "Sb2": {"Vzz_1e21_V_per_m2": 3.03, "asymmetry": 0.3, "Vzz_axis": "along c (towards a neighbouring Ni)", "isotope": "121Sb", "quadrupole_coupling_size_MHz": 39.8, "highest_NQR_line_MHz": 11.7}}}, "ground_state": {"method": "r²SCAN", "program": "our DFT code", "energy_above_hull_meV_per_atom": 38, "magnetic_order": "none"}, "notes_on_the_results": {"notes": ["By Löwdin's projections, Sb1's p orbital along the axis of Vzz holds 1.30 electrons, and the two across it 1.29 each on average; Sb2's p orbital along the axis of Vzz holds 1.23 electrons, and the two across it 1.27 each on average. These counts move charge from anions to cations, so they compare only between sites with like neighbours, and to about 0.03 electron. In our tests an imbalance of under 0.2 electron followed the gradient poorly.", "The gradient at Ni1, Ni2 and Ni3 is less sure than the known error says. In our repeats of gradients over 0.3 × 10²¹ V/m² that passed our other checks, our DFT code's and VASP's sizes differed by over a quarter at 17 of 48 sites of Ni and 12 of 44 of Ir, against 4% of all others.", "At Sr, Ni1, Ni2, Ni3 and Zn, a coarser mesh of k-points may change the gradient by up to a quarter, or by 0.04 × 10²¹ V/m² where it is small."]}, "run_times": {"this_property": ["Our DFT code, r²SCAN single point with electric field gradients, 2 runs (10 atoms): 27 s (968 k-points) and 55 s (2,028 k-points) on 16 vCPUs (AMD EPYC).", "Our DFT code, r²SCAN single point (10 atoms, 432 k-points): 60 s on 4 vCPUs (AMD EPYC).", "Together these used 26 vCPU-minutes."]}}